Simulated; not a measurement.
{"formula": "URhGa5", "space_group": "P4/mmm", "property": "electric field gradients and quadrupole couplings", "method": {"name": "r²SCAN", "program": "dft", "known_error": "In our tests on 74 crystals, none a known magnet or with a U, 83 quadrupole couplings lay typically 10% from the measured ones, but small ones can be far off, and in four salts with nearly degenerate d orbitals Fe's Mössbauer splittings were mostly 1.6 to 3 times too large."}, "notes": ["The gradients are for atoms at rest. Vzz is the tensor's principal value of largest size. A coupling is the size of eQVzz/h, for the isotope's tabulated quadrupole moment Q (Stone, IAEA, INDC(NDS)-0833, 2021). A site's number counts its element's sites in the structure's order.", "Spin–orbit coupling is left out, which can move the gradients at and beside U. In our tests it moved some heavy elements' by next to nothing, and Bi's in Bi₂Se₃ by over half.", "The gradients are those of the magnetic state, whose order, uneven filling of the orbitals or slight distortion can give a site a gradient or an asymmetry that the structure's symmetry forbids. Where it makes a site's atoms differ, the largest is given. An NQR line leaves out the hyperfine field of that order, which would split it.", "The remaining notes are on the crystal's structure and ground state.", "A partly filled 5f shell has several states in r²SCAN, and a calculation can end in one that is up to 0.1 eV per atom above the lowest, with another gap and another ranking of the magnetic orders. In our tests, r²SCAN's volumes for metals with moments on uranium ran from 4% too small to 7% too large.", "DFT can miss strong correlation in the 5f bands of uranium, so the real states at the Fermi level may be quite different.", "r²SCAN can give a metal moments that are too large, or that the real one lacks, and can choose the wrong order."], "caution": "Some of these results are doubtful; see the notes after them.", "structure": {"cell": {"a": 4.29, "c": 6.878}, "sites": [["U", "1a", 0, 0, 0], ["Rh", "1b", 0, 0, 0.5], ["Ga", "1c", 0.5, 0.5, 0], ["Ga", "4i", 0, 0.5, 0.3041]], "relaxed_in": "r²SCAN", "starting_structure": "a calculated one from the Materials Project"}, "values": {"sites": {"U": {"Vzz_1e21_V_per_m2": null}, "Rh": {"Vzz_1e21_V_per_m2": -3.39, "asymmetry": 0.0}, "Ga1": {"Vzz_1e21_V_per_m2": 6.64, "asymmetry": 0.0, "Vzz_axis": "along c", "isotope": "69Ga", "quadrupole_coupling_size_MHz": 27.4, "highest_NQR_line_MHz": 13.7}, "Ga2": {"Vzz_1e21_V_per_m2": 14.3, "asymmetry": 0.33, "Vzz_axis": "at right angles to c", "isotope": "69Ga", "quadrupole_coupling_size_MHz": 58.9, "highest_NQR_line_MHz": 30.0}}}, "ground_state": {"method": "r²SCAN", "program": "dft", "energy_above_hull_meV_per_atom": 0, "magnetic_order": "antiferromagnetic"}, "notes_on_the_results": {"notes": ["In 10²¹ V/m², Vzz comes out as −4.57 (asymmetry 0.00) at U. That isn't given as a value, since the f shell may be partly filled, and this calculation can't be relied on for which of its orbitals are filled.", "By Löwdin's projections, Ga1's p orbital along the axis of Vzz holds 0.59 electrons, and the two across it 0.68 each on average; Ga2's p orbital along the axis of Vzz holds 0.48 electrons, and the two across it 0.73 each on average. These counts move charge from anions to cations, so they compare only between sites with like neighbours, and to about 0.03 electron. In our tests such counts followed large changes of a gradient, but not always those of about 10%.", "At Rh, a coarser mesh of k-points may change the gradient by up to a quarter, or by 0.04 × 10²¹ V/m² where it is small.", "The remaining notes are on the crystal's structure and ground state.", "The ground state's moments on uranium are the spins alone, without the orbital moments that spin–orbit coupling brings. The real moments on uranium, and their order, may be quite different, and in many such metals they vanish.", "Spin–orbit coupling takes the ground state's density of states at the Fermi level from 0.38 to 0.23 per eV per atom."]}, "run_times": {"this_property": ["r²SCAN single point with electric field gradients, 2 runs (14 atoms, spin-polarised): 94 s (392 k-points) and 97 s (864 k-points) on 16 vCPUs (AMD EPYC).", "r²SCAN single point (14 atoms, 392 k-points, spin-polarised): 71 s on 16 vCPUs (AMD EPYC).", "Together these used 70 vCPU-minutes."]}}